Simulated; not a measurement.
{"series": "The residual resistivity of HfN (rock salt) with Cl on sites of N", "what_changes": "their number", "about": "These values are gathered from the members' own records, and the series may have further members that aren't given here. A pair of members is compared in the methods that have both. The methods disagree on it if two put it in opposite orders, each by more than any stated margin, and it's otherwise too close to tell if one is within that margin. Signs are counted likewise. A percentage is null where the mean size is within the margin. Agreement between methods doesn't show that they're right.", "quantities": [{"quantity": "the residual resistivity, in µΩ·cm", "methods_and_checks": ["The Kubo–Greenwood formula on plane-wave DFT in VASP, with our own extrapolation from an added scattering rate η to none, in three random supercells of about 200 sites, with their atoms at rest after relaxations by a learned potential and then PBEsol. The cells' scatter leaves a value unsure by several per cent or more, in all the methods alike, so close members' order is unsure. We didn't calculate whether a crystal would hold so much disorder. We compared about 680 of our results with about 3 defects for each 100 sites, in PBEsol, with the dilute limit by another method and program, which they needn't match exactly. In hosts with ample carriers, about 530 defects with no spin gave a median of 0.99 times that limit, with four fifths between 0.78 and 1.22 times, and all between 0.3 and 2.5. Another 70 weak scatterers, whose limit is under 5 µΩ·cm, gave 0.8 to 2.3 times, and 34 that were run with spin 0.2 to 1.9. In semimetals and other hosts with few carriers, 46 gave 0.1 to 3.3 times. That leaves out the cases that we call unresolved and ten whose guests lay in another place, and no larger amount was compared. The functionals share these errors, so their spread is no bound on them. This method narrowly passed its lab check on crystals. r²SCAN (or PBEsol, for three with moments) was off by a factor of 1.32 on average, where our limit for passing is 1.35, against the measured residual resistivities of 21 crystals with 2 to 26% of vacancies or solutes. It gave 0.6 to 1.3 times the measured value, but 3.5 times for one nitride whose perfect crystal is unstable. It put in the right order all ten pairs that differ only in amount, and whose measured values differ by over 20%. None had interstitials or exchanged atoms, and none was of NiAl, TiN, Ru, Mo, Rh or Ir."], "members": [{"member": "2.9 for each 100 of all its sites, which is 6% of its N sites", "r²SCAN": 16.6, "PBEsol": 15.2, "LDA": 15.2}, {"member": "5.8 for each 100 of all its sites, which is 12% of its N sites", "r²SCAN": 35.1, "PBEsol": 32.8, "LDA": 32.9}, {"member": "12.0 for each 100 of all its sites, which is 24% of its N sites", "note": "In r²SCAN, PBEsol and LDA the cells differ so much that the value is over 15% unsure. In the relaxation up to 24% of a cell's atoms on sites moved by over 0.6 Å, so the lattice has partly rebuilt itself, and the name says only how it began. A cell changed its shape by 9%, which a film's surroundings might not allow. A relaxation stopped early, with forces of up to 0.36 eV/Å and pressures of up to 0.6 GPa.", "r²SCAN": 113.0, "PBEsol": 103.0, "LDA": 103.0}], "agreement": {"margin": 2.0, "all methods": {"on_each_member's_sign": {"agree": 3, "disagree": 0}, "on_each_pair's_order": {"agree": 3, "disagree": 0}}, "PBEsol against r²SCAN": {"on_each_member's_sign": {"agree": 3, "disagree": 0}, "on_each_pair's_order": {"agree": 3, "disagree": 0}, "mean_difference": -4.57, "mean_absolute_difference_as_percent_of_the_mean_size": 8.3, "mean_absolute_difference_in_changes_between_members_as_percent_of_their_mean_size": 8.9}, "LDA against r²SCAN": {"on_each_member's_sign": {"agree": 3, "disagree": 0}, "on_each_pair's_order": {"agree": 3, "disagree": 0}, "mean_difference": -4.53, "mean_absolute_difference_as_percent_of_the_mean_size": 8.3, "mean_absolute_difference_in_changes_between_members_as_percent_of_their_mean_size": 8.9}}}]}